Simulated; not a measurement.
{"formula": "Hf6Zn5Al", "space_group": "Immm", "property": "orbital make-up of the electronic states", "method": {"name": "r²SCAN, with Löwdin's projections of the states", "program": "our DFT code", "known_error": "In our tests on 61 crystals, our DFT code and VASP agreed within 0.05 eV on a centre and 1 point on a share nine times in ten, but another choice of orbitals often changes a share by 10 to 60% of itself, and typically moves a centre by 0.1 eV, or by 0.3 for an early metal's d and 0.7 for a metal's p."}, "notes": ["Our DFT code projects the states on free atoms' orbitals, made orthogonal by Löwdin's method, and our own script averages over energy, so counts and shares are approximate.", "A shell's centre is the mean energy of the middle 80% of its filled states, over all its element's atoms, and its marks are the means around their 10% and 90% points. Its count includes its share of the bonds, so a formally empty shell has one too.", "In our tests against measurement (in arXiv:1505.05245 and arXiv:2007.11150), r²SCAN put the d states of Zn and Cd 1.6 to 3.2 eV too high.", "Energies are from the Fermi level, and states are counted down to −17 eV. A shell may have gaps between its marks, so its centre is a mean and needn't be a level. Weight in a distant band can pull a mark far out, and the centre too.", "Densities of states are of both spins, and are converged to about 5%, except beside narrow peaks and in dips. Those at the Fermi level are averaged over about 0.1 eV, so beside a steep edge they take in its tail.", "The rest of the states lies in shells that aren't named, such as most elements' outer s, or in no orbital, as between the atoms. Most metals' empty p shells aren't projected on, so their neighbours' counts and shares take in part of that weight.", "These states are calculated without spin–orbit coupling, which would split Hf 5d."], "structure": {"cell": {"a": 4.635, "b": 6.632, "c": 13.911}, "sites": [["Hf", "4g", 0, 0.2456, 0], ["Hf", "8l", 0, 0.2521, 0.332], ["Zn", "2b", 0, 0.5, 0.5], ["Zn", "4i", 0, 0, 0.1673], ["Zn", "4j", 0.5, 0, 0.3342], ["Al", "2c", 0.5, 0.5, 0]], "relaxed_in": "r²SCAN", "starting_structure": "a calculated one from the Alexandria database"}, "values": {"filled_shells": {"Hf 5d": {"electrons_per_atom": 3.5, "centre_eV": -2.27, "lower_mark_eV": -5.8, "upper_mark_eV": -0.6}, "Zn 3d": {"electrons_per_atom": 9.9, "centre_eV": -7.69, "lower_mark_eV": -7.9, "upper_mark_eV": -7.5}, "Al 3p": {"electrons_per_atom": 2.7, "centre_eV": -3.08, "lower_mark_eV": -6.5, "upper_mark_eV": -1.1}}, "states_at_the_fermi_level_per_eV_per_atom": 0.4, "mean_states_per_eV_per_atom_in_ranges_from_the_fermi_level": {"−1.5 to 0 eV": 0.62, "−0.3 to 0 eV": 0.23, "0 to 0.3 eV": 0.59, "0 to 1.5 eV": 0.75}, "shares_at_the_fermi_level_percent": {"Hf 5d": 81, "Al 3p": 4, "Zn 3d": 1, "the rest": 14}, "states_at_the_fermi_level_per_eV_per_atom_of_its_element": {"Hf 5d": 0.65, "Zn 3d": 0.013, "Al 3p": 0.17}}, "ground_state": {"method": "r²SCAN", "program": "our DFT code", "energy_above_hull_meV_per_atom": 49, "magnetic_order": "none"}, "notes_on_the_results": {"notes": ["Within 1.5 eV of the Fermi level the density of states, per eV and atom and averaged over about 0.1 eV, is highest (0.97) at −1.20 eV. It stays above half of that from −1.58 to −0.53 eV, which reaches beyond those 1.5 eV. Within 1.5 eV of the Fermi level it is lowest (0.18) at −0.20 eV."]}, "run_times": {"this_property": ["Our DFT code, r²SCAN single point with density of states (12 atoms, 8×8×8 k-mesh, 15×15×15 k-mesh for the density of states): 60 s on 16 vCPUs (AMD EPYC)."]}}